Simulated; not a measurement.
{"formula": "KBa3IrO6", "space_group": "R-3c", "property": "orbital make-up of the electronic states", "method": {"name": "r²SCAN, with Löwdin's projections of the states", "program": "our DFT code", "known_error": "In our tests on 61 crystals, our DFT code and VASP agreed within 0.05 eV on a centre and 1 point on a share nine times in ten, but another choice of orbitals often changes a share by 10 to 60% of itself, and typically moves a centre by 0.1 eV, or by 0.3 for an early metal's d and 0.7 for a metal's p."}, "notes": ["Our DFT code projects the states on free atoms' orbitals, made orthogonal by Löwdin's method, and our own script averages over energy, so counts and shares are approximate.", "A shell's centre is the mean energy of the middle 80% of its filled states, over all its element's atoms, and its marks are the means around their 10% and 90% points. Its count includes its share of the bonds, so a formally empty shell has one too.", "What a shell has below the lowest energy that is counted, as in the 2s bands of N, O and F, is left out, so its count can be short.", "Energies are from the valence-band top, and states are counted down to −12 eV, or −17 for K 3p and Ba 5p. A shell may have gaps between its marks, so its centre is a mean and needn't be a level. Weight in a distant band can pull a mark far out, and the centre too.", "The shares of the highest filled and the lowest empty state are means over any states that are degenerate with them. Those within 0.3 eV can differ, since a flatter band nearby can outweigh that state.", "The rest of the states lies in shells that aren't named, such as most elements' outer s, or in no orbital, as between the atoms. Most metals' empty p shells aren't projected on, so their neighbours' counts and shares take in part of that weight.", "The empty d shell of Ba is projected on for the shares, and not for the counts.", "The d shell of Ba is wide enough to take in part of the neighbours' states, so its weight in the filled states can be too high.", "These states are calculated without spin–orbit coupling, which would split Ba 5p and Ir 5d.", "The remaining notes are on the crystal's structure and ground state.", "With spin–orbit coupling a gap in r²SCAN is usually too narrow, so it needn't be nearer the real one than the gap without.", "The magnetic orders were compared without spin–orbit coupling, which is strong on Ir, and can change which is lowest.", "r²SCAN can choose the wrong magnetic order, or give one to a crystal that really has none."], "caution": "The crystal's structure or ground state is in some doubt; see the notes after the results.", "structure": {"cell": {"a": 10.089, "c": 12.678}, "sites": [["K", "6a", 0, 0, 0.25], ["Ba", "18e", 0.3595, 0, 0.25], ["Ir", "6b", 0, 0, 0], ["O", "36f", 0.0185, 0.1721, 0.4095]], "relaxed_in": "r²SCAN", "starting_structure": "a guess, made by putting other elements into another crystal's structure, and relaxing or resizing it with learned potentials"}, "values": {"filled_shells": {"K 3p": {"electrons_per_atom": 5.9, "centre_eV": -13.34, "lower_mark_eV": -13.5, "upper_mark_eV": -12.8}, "Ba 5p": {"electrons_per_atom": 5.9, "centre_eV": -12.1, "lower_mark_eV": -12.5, "upper_mark_eV": -11.1}, "Ir 5d": {"electrons_per_atom": 6.4, "centre_eV": -4.29, "lower_mark_eV": -6.1, "upper_mark_eV": -0.4}, "O 2p": {"electrons_per_atom": 5.1, "centre_eV": -2.94, "lower_mark_eV": -5.5, "upper_mark_eV": -1.4}}, "shares_within_0.3_eV_of_the_valence_band_top_percent": {"Ir 5d": 48, "O 2p": 43, "Ba 5d": 6, "the rest": 4}, "shares_within_0.3_eV_of_the_conduction_band_bottom_percent": {"Ir 5d": 52, "O 2p": 39, "Ba 5d": 5, "the rest": 4}, "shares_of_the_highest_filled_state_percent": {"Ir 5d": 46, "O 2p": 45, "Ba 5d": 5, "the rest": 4}, "shares_of_the_lowest_empty_state_percent": {"Ir 5d": 54, "O 2p": 35, "Ba 5d": 6, "the rest": 5}}, "ground_state": {"method": "r²SCAN", "program": "our DFT code", "energy_above_hull_meV_per_atom": 0, "magnetic_order": "antiferromagnetic"}, "notes_on_the_results": {"notes": ["The highest energy at which K 3p holds most of the states is −13.04 eV, and the next band begins 0.35 eV above that. The highest energy at which Ba 5p holds most of the states is −11.64 eV, and the next band begins 5.30 eV above that.", "The remaining notes are on the crystal's structure and ground state.", "In its magnetic order, a distortion strains the crystal by up to 0.3% and shifts atoms by up to 0.06 Å, which is averaged out in the structure that is given.", "The ground state's band edges weren't searched for again with spin–orbit coupling, so its gap with that may be too wide.", "Without a U, the gap in r²SCAN of a compound with moments on an open d shell can be several times too narrow.", "By the formula's charges, its Ir has four 5d electrons, and in an octahedron spin–orbit coupling usually leaves such an ion with no moment (J = 0). So the real crystal may well have no moments on Ir, and no order of them. In our tests K₂OsBr₆ and Ba₂YIrO₆ kept their moments even with the coupling, though both are really non-magnetic (Warzanowski et al., doi:10.1103/PhysRevB.108.125120, 2023; and Hammerath et al., arXiv:1707.06027, 2017)."]}, "run_times": {"this_property": ["Our DFT code, r²SCAN single point with density of states, 2 runs (44 atoms, 36 k-points, 288-point k-mesh for the density of states, spin-polarised): 4.5 to 13 min each on 16 vCPUs.", "Of these, the runs added for the analysis of the shells (methods run: r²SCAN) used 73 vCPU-minutes.", "Of these, the runs added for the analysis of the band edges (methods run: r²SCAN) used 3.5 vCPU-hours.", "A calculation may also rest on runs that weren't added for it."]}}